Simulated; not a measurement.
{"formula": "MgZn2S3", "space_group": "Imm2", "property": "point defect", "of": {"defect": "Mg vacancy"}, "method": {"name": "r²SCAN supercell at one k-point, searched from several starting structures in PBEsol, corrected for its size, and set against HSE06's band edges", "program": "VASP 6.6.1, with our DFT code for the band edges and the permittivity, and pydefect 0.10.1 for the correction", "known_error": "This sort of defect wasn't checked systematically, but donors' levels deeper than 0.1 eV were 0.4 eV from measured ones on average, and anion vacancies' 0.6 eV, and localised holes were up to 0.8 eV too deep; formation energies were 0.5 eV off for Schottky and Frenkel pairs, nearly all in halides, and a like calculation of neutral oxygen vacancies was 0.8 eV off."}, "notes": ["Charges from +4 to −2 were calculated, in a supercell of 48 atoms whose images lie 9.5 Å apart. There, at one mean-value k-point, away from Γ, VASP relaxed 44 defect structures with PBEsol, and then, with r²SCAN, the best at each charge that the defect held. A relaxation stops, often at its first step in the second functional, once it is predicted to gain under 4 meV more in the first or 8 meV in the second, and that gain is counted. One that runs out of steps may have up to 50 meV left. The size correction (after Kumagai and Oba) uses a static permittivity of 7.7 to 7.9 by axis.", "At a charge of 0 or above, the vacancy's holes can bond the anions around it in many ways. So further starting structures brought those anions together, or moved one towards the empty site. The most promising new structures, if any, were also relaxed in r²SCAN, and count where it finds them clearly lower. A still lower one isn't ruled out.", "The remaining notes are on the crystal's structure and ground state.", "The gap in r²SCAN is typically 20 to 30% too narrow, by our tests."], "caution": "Some of these results are doubtful; see the notes after them.", "structure": {"cell": {"a": 3.869, "b": 11.63, "c": 5.489}, "sites": [["Mg", "2a", 0, 0, 0], ["Zn", "4d", 0, 0.3315, 0.001], ["S", "2b", 0, 0.5, 0.2335], ["S", "4d", 0, 0.1716, 0.2585]], "relaxed_in": "r²SCAN", "starting_structure": "a calculated one from the Alexandria database"}, "values": {"host_band_gap_eV": 3.69, "stable_charges": [2, -1, -2], "transition_levels": [{"charges": "+2/-1", "above_valence_band_eV": null, "below_conduction_band_eV": null}, {"charges": "-1/-2", "above_valence_band_eV": 1.68, "below_conduction_band_eV": 2.01, "kind": "hole localised at the defect"}], "formation_energy_with_fermi_level_at_valence_band_top_eV": {"+4": 1.27, "+2": 1.07, "0": 2.77, "-1": 3.47, "-2": 5.15}, "formation_energy_with_fermi_level_in_mid_gap_eV": 1.46, "growth_for_these_energies": {"favours_the_defect": "most", "chemical_potentials_from_elements_at_0_K_eV": {"Mg": -3.35}, "in_equilibrium_with": ["the phases into which the crystal would decompose, in its place", "elemental S", "solid MgS from the Materials Project"]}, "opposite_growth": {"chemical_potentials_from_elements_at_0_K_eV": {"Mg": -1.39}, "in_equilibrium_with": ["the phases into which the crystal would decompose, in its place", "elemental Zn", "solid MgS from the Materials Project", "solid ZnS from the Materials Project"], "adds_to_formation_energy_eV": 1.96}, "unpaired_electrons": {"+2": 0, "-1": 1, "-2": 0}, "capture_of_a_carrier": {"charge_before": -1, "captures": "electron", "zero_phonon_line_eV": 2.01, "relaxation_energy_eV": 0.52, "mean_phonon_energy_meV": 28, "huang_rhys_factor": 18.4, "classical_barrier_to_nonradiative_capture_eV": 1.08, "emission_peak_if_radiative_eV": 1.49, "emission_width_at_300_K_eV": 0.4}}, "ground_state": {"method": "r²SCAN", "program": "our DFT code", "energy_above_hull_meV_per_atom": 21, "magnetic_order": "none"}, "notes_on_the_results": {"notes": ["Aligned by the mean electrostatic potential, HSE06's valence-band top lies 0.46 eV below r²SCAN's, and its conduction-band bottom 0.14 eV above r²SCAN's, whose gap is 3.09 eV with the supercell's settings. Unless it is said below, a deep level stays put while those edges move, so its depth changes by that edge's shift.", "The level (+2/−1) isn't settled, since if the localised hole comes out too deep, it comes out too near the valence band. The crossing (+2/−2) doesn't depend on that, and lies 1.02 eV above the valence-band top. At the level (−1/−2) the hole is localised on a single S (one with 1 Mg and 2 Zn neighbours). Its energy is taken from the orbital that it empties, in the distorted cell with that orbital filled, since r²SCAN would spread it out, and moves with the valence-band top from r²SCAN to HSE06.", "At a charge of −2, its 4 nearest S (at first 2.44 Å away) move about 0.1 Å inwards. At a charge of +2, one S atom nearby moves 3.0 Å, into the empty site, and then has 2 S at 2.16 Å. At a charge of −1 the defect has the localised hole. 71% of its orbital is on one S. The S's 2 bonds to Zn, of 2.26 Å, lengthen by 0.10 Å, and its bond to Mg, of 2.37 Å, lengthens by 0.11 Å. The S moves 0.26 Å relative to those neighbours.", "At a charge of 0 it or the atoms near it can rearrange, but the best such structure that was found misses being stable by 0.11 eV where it comes nearest: one S atom nearby moves 1.0 Å towards the site, and then has 1 S at 2.12 Å, 1 Zn at 2.39 Å and 1 Mg at 2.48 Å, while one other S atom moves 0.9 Å.", "These energies put the crystal 21 meV per atom above its competing phases of other formulas, which is within the functional's error, so it is taken as level with them, which narrows the chemical potentials' range or fixes them.", "At a charge of −1 the defect can capture an electron from the conduction-band bottom, which frees 2.01 eV. The atoms then move, by 3.1 amu^½ Å in mass-weighted distance, and give 0.52 eV to phonons, so the emission peaks at 1.49 eV. Of that relaxation, 0.16 eV is the correction for the cell's size, mostly for the ions' polarisation beyond it. The motion and its forces are only those within the cell. By the forces that set off that motion, the phonons' mean energy is 28 meV, and so the Huang–Rhys factor is 18. That makes the band 0.28 eV wide at half its height in the cold, and 0.40 eV at 300 K. The two states' parabolas cross 1.1 eV up, which is the classical barrier to capture without light. Any error in HSE06's gap passes into these energies. Stiff modes rule the phonons' mean energy, so the Huang–Rhys factor is a lower bound. In our tests in GaN, this method's emission peaks were 0.15 to 0.9 eV too low.", "These further numbers aren't settled. A state at a charge of +3 isn't counted, since this method can't put a further, loosely held hole on the same footing as the trapped first one. If it is counted, then by r²SCAN's own states, at +4, +3, +2, +1, 0, −1 and −2, without the trapped one, (+3/+2) lies 0.25 eV above the valence-band top.", "These numbers aren't settled, and are only for information. Counted from the valence-band top, the runs put the level (+2/−1) at 0.80 eV.", "With the Fermi level less than 1.12 eV below the conduction-band bottom its energy is below zero, so it would form until it had pushed the Fermi level back.", "The size correction reaches 2.7 eV, so the energy at a charge of +4 is less sure. Only the nearest neighbours are listed, so longer bonds may be left out. HSE06 often makes so wide a gap too narrow, by a few tenths of an eV or, in the widest, by over 2 eV, so levels may lie further from one edge or both than is given, and one just inside the true gap may be missed. The edges' error also passes into the formation energies of charged states, and of those with a shallow or localised carrier.", "Another form of this crystal is 4 meV per atom lower, so this one may be unstable to a distortion that this supercell can't hold."]}, "run_times": {"this_property": ["Our DFT code, r²SCAN single point (6 atoms, 72 k-points): 8 s on 4 vCPUs (AMD EPYC).", "Our DFT code, HSE06 single point (6 atoms, 48 k-points): 18 s on 16 vCPUs (AMD EPYC).", "Our DFT code, r²SCAN single point with band energies (6 atoms, 144 k-points, bands at 4 k-points): 8 s on 4 vCPUs (AMD EPYC).", "Our DFT code, r²SCAN DFPT Γ-point phonons, permittivity and Born charges with their ground state (6 atoms, 72 k-points, further k-points of its own for the field's response): 30 s on 4 vCPUs (AMD EPYC).", "pydefect, finite-size charge corrections, 52 runs: 2 to 4 s each on 4 vCPUs, summing to 2.3 min.", "Its runs, timed or not, include those on the perfect crystal, and any on an element, but not those behind its hull of competing phases."]}}